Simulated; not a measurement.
{"formula": "Mg8Mn3O11", "space_group": "R-3m", "property": "lattice thermal conductivity", "of": {"temperature_K": 300}, "method": {"name": "the phonons' Boltzmann equation with three-phonon, four-phonon and isotope scattering but none by spins, and wave-like tunnelling between branches, on forces from r²SCAN+U", "program": "The DFT code, phono3py 4.13 and FourPhonon 1.3, with our own scripts for the force constants", "known_error": "In our test of r²SCAN near 300 K on 44 crystals that are bonded in three dimensions, it lay typically 13% above single crystals' measured values and 50% above polycrystals', and one in ten was off by a factor of 2. None of those was a metal or a magnet, or held hydrogen."}, "notes": ["The conductivity is a mean over directions, for the perfect lattice as it is at 0 K, whether or not that survives to this temperature.", "The force constants were fitted to the forces in 32 randomly displaced supercells, with Born charges found by perturbation theory with PBEsol+U, on the crystal as relaxed in that, with a U of 3.9 eV on Mn.", "The strongest bonds set the cubic forces' share, which says little of a loosely held atom.", "The carriers' medians are weighted by the heat that each mode carries, and that of the free path needn't be the product of the other two. These medians follow whichever modes still carry the heat, so more scattering can raise them.", "Branches are counted from the lowest at each wavevector.", "The phonons' mesh has 243 wavevectors, and a listed mode's share of the heat is that of all its equivalent wavevectors together. The modes nearest Γ also stand for the longer waves that the mesh misses, so their shares, and those of the lowest frequencies, depend on the mesh.", "Tunnelling between branches is in the conductivity, and is left out of the shares of the heat and of the medians.", "This cell is nearly made up of copies of a smaller one, whose branches it folds together, so tunnelling's share isn't settled. In our test, on structures that a learned potential relaxed and with its forces, practically pure MgO, Si and AlN in cells of 16 to 64 atoms got 11 to 25% less conductivity than in their own cells, and up to 22% of it counted as tunnelling, against under 1%.", "The crystal is taken as perfectly ordered, and any mixing of its elements on one kind of site, as in a solid solution, would usually lower the conductivity, and greatly if their masses differ widely.", "An element's sites are numbered in the order in which the structure lists them.", "The heat capacity and the diffusivity too are the vibrations' alone.", "Wavevectors q are in the reciprocal axes of the conventional cell.", "The remaining notes are on the crystal's structure and ground state.", "A non-collinear magnetic order, of which none was calculated, may be lower.", "In our tests on oxides of divalent Mn or Ni, the gap in r²SCAN with a U was mostly too narrow, by up to 1.8 eV.", "r²SCAN+U can choose the wrong magnetic order, or give one to a crystal that really has none."], "structure": {"cell": {"a": 3.013, "c": 81.915}, "sites": [["Mg", "6c", 0, 0, 0.1814], ["Mg", "6c", 0, 0, 0.2728], ["Mg", "6c", 0, 0, 0.3643], ["Mg", "6c", 0, 0, 0.4557], ["Mn", "3a", 0, 0, 0], ["Mn", "6c", 0, 0, 0.0914], ["O", "3b", 0, 0, 0.5], ["O", "6c", 0, 0, 0.0457], ["O", "6c", 0, 0, 0.1372], ["O", "6c", 0, 0, 0.2254], ["O", "6c", 0, 0, 0.3168], ["O", "6c", 0, 0, 0.4083]], "relaxed_in": "r²SCAN+U (U = 1.7 eV on Mn)", "starting_structure": "a calculated one from the Materials Project"}, "values": {"conductivity_W_per_m_K": 12, "conductivity_by_axis_W_per_m_K": {"a": 14, "b": 14, "c": 8.7}, "isotopically_pure_conductivity_W_per_m_K": 13, "conductivity_in_100_nm_grains_W_per_m_K": 9.6, "conductivity_by_axis_within_one_100_nm_grain_W_per_m_K": {"a": 12, "b": 12, "c": 4.4}, "frequency_below_which_heat_is_carried_in_100_nm_grains_cm-1": {"50%": 213, "90%": 378}, "percent_of_heat_by_the_lowest_three_branches_in_100_nm_grains": 17, "lattice_thermal_diffusivity_mm2_per_s": 3.7, "isochoric_heat_capacity_MJ_per_m3_K": 3.29, "heat_carriers": {"median_free_path_nm": 10, "median_speed_km_per_s": 3.9, "median_lifetime_ps": 2.7, "percent_of_heat_capacity_that_carries_half_the_heat": 3.0}, "frequency_below_which_heat_is_carried_cm-1": {"50%": 159, "90%": 353}, "percent_of_heat_by_frequency_cm-1": {"0 to 50": 8, "50 to 100": 24, "100 to 150": 16, "150 to 200": 10, "200 to 250": 9, "250 to 300": 13, "300 to 350": 9, "350 to 400": 4, "400 to 450": 3, "over 450": 3}, "percent_of_heat_by_branch": {"1": 6, "2": 8, "3": 10, "4": 5, "5": 3, "6": 9, "7 to 66": 59}, "modes_that_carry_the_most_heat": [{"branch": 3, "at": "q = (0, 0, 1)", "equivalent_wavevectors": 2, "frequency_cm-1": 37, "speed_km_per_s": 9.1, "lifetime_ps": 160, "percent_of_heat": 6.9}, {"branch": 6, "at": "q = (0, 0, 1)", "equivalent_wavevectors": 2, "frequency_cm-1": 74, "speed_km_per_s": 9.0, "lifetime_ps": 47, "percent_of_heat": 5.8}, {"branch": 2, "at": "q = (1/9, 0, 1)", "equivalent_wavevectors": 6, "frequency_cm-1": 74, "speed_km_per_s": 4.6, "lifetime_ps": 13, "percent_of_heat": 2.6}, {"branch": 4, "at": "q = (0, 1/9, 1)", "equivalent_wavevectors": 6, "frequency_cm-1": 85, "speed_km_per_s": 4.7, "lifetime_ps": 23, "percent_of_heat": 2.3}, {"branch": 2, "at": "q = (1/9, 0, 0)", "equivalent_wavevectors": 6, "frequency_cm-1": 69, "speed_km_per_s": 4.3, "lifetime_ps": 11, "percent_of_heat": 2.1}, {"branch": 7, "at": "q = (1/9, 0, 0)", "equivalent_wavevectors": 6, "frequency_cm-1": 112, "speed_km_per_s": 6.1, "lifetime_ps": 5.5, "percent_of_heat": 2.1}, {"branch": 1, "at": "q = (1/9, 0, 0)", "equivalent_wavevectors": 6, "frequency_cm-1": 68, "speed_km_per_s": 4.7, "lifetime_ps": 6.9, "percent_of_heat": 1.7}, {"branch": 7, "at": "q = (1/9, 0, 1)", "equivalent_wavevectors": 6, "frequency_cm-1": 112, "speed_km_per_s": 5.7, "lifetime_ps": 4.5, "percent_of_heat": 1.4}], "heat_capacity_weighted_anharmonic_linewidth_percent_of_frequency": 1.5, "cubic_forces_at_classical_thermal_displacements_percent_of_harmonic": 14, "four_phonon_percent_of_heat_carrying_phonons_scattering": 10, "tunnelling_percent_of_conductivity": null}, "ground_state": {"method": "r²SCAN+U", "program": "dft", "energy_above_hull_meV_per_atom": 14, "magnetic_order": "antiferromagnetic"}, "notes_on_the_results": {"notes": ["The forces are those of the antiferromagnetic state that was calculated, at 0 K. Its spins then have less symmetry than the crystal, so the fit averages the force constants over their domains, and misses the harmonic forces by 2.9%. Heat that the spins carry is left out, and so is their scattering of phonons. That scattering would lower the lattice's part, above all where the spins are disordered. In our test at 300 K, MnF₂, MnO and MnTe, and NiO and Fe₂O₃ with a U, came out at 0.7 to 1.4 times their measured conductivities, but Cr₂O₃ at 3.4 times.", "The conductivity would be 12% higher without four-phonon scattering, and 2% lower in the relaxation-time approximation.", "Our own correction for the longest sound waves, which phono3py's mesh samples poorly, has taken 7% off the conductivity.", "The grains' walls are taken to scatter every phonon. The conductivity in grains includes 0.91 W/(m K) of tunnelling, which was calculated again with the walls' scattering added to the modes' widths. The values by axis within one grain include tunnelling.", "Tunnelling isn't calculated again for the mean values without four-phonon scattering and with one isotope of each element, but is held at 0.91 W/(m K).", "By the fitted force constants, the lowest optical mode at Γ is 59 cm⁻¹, moving the atoms mostly perpendicular to c, with 43% of its kinetic energy on Mn (43% on Mn2), 28% on Mg (14% on Mg2) and 28% on O (10% on O6); and the lowest mode of the waves that double the cell, at q = (0, 0, 3/2), is 30 cm⁻¹, moving the atoms mostly perpendicular to c, with 38% of its kinetic energy on Mn (21% on Mn1 and 17% on Mn2), 31% on Mg (16% on Mg3 and 13% on Mg2) and 31% on O (11% on O5). Under 40 cm⁻¹ the fit can be off by tens of cm⁻¹, and can hide a weak instability. A mode can be low because its atoms are heavy, so these shares needn't show which atom is held most loosely.", "A separate calculation of its harmonic spectrum, by frozen waves, found no imaginary mode at its own wavevectors."]}, "run_times": {"this_property": ["Drawing of randomly displaced supercells: 4 s on 4 vCPUs (Intel Xeon).", "r²SCAN+U single point, 16 runs (spin-polarised): from 37 s (132 atoms, 9 k-points) to 5.2 min (220 atoms, 4 k-points) on 16 vCPUs, summing to 29 min.", "r²SCAN+U single point, 16 runs (spin-polarised): from 92 s (132 atoms, 4 k-points) to 7.2 min (176 atoms, 4 k-points) on 4 vCPUs, summing to 49 min.", "r²SCAN+U single point, 4 runs (4 k-points, spin-polarised): from 4 s (132 atoms) to 5 s (220 atoms) on one H100 GPU, summing to 16 s.", "PBEsol+U single point, 2 runs (44 atoms, spin-polarised): 45 s (64 k-points) and 81 s (120 k-points) on 4 vCPUs (Intel Xeon 6975P-C).", "PBEsol+U relaxation (44 atoms, 64 k-points, spin-polarised, 6 steps): 23 s on 16 vCPUs (AMD EPYC).", "PBEsol+U single point with band energies (44 atoms, 120 k-points, bands at 58 k-points, spin-polarised): 8.6 min on 4 vCPUs (AMD EPYC 7R43).", "PBEsol+U single point with band energies (44 atoms, 120 k-points, bands at 21 k-points, spin-polarised): 36 s on 16 vCPUs (AMD EPYC).", "PBEsol+U DFPT permittivity and Born charges with their ground state (44 atoms, 75 k-points, 144-point k-mesh for the field's response in a reduced basis, spin-polarised): 13 min on 32 vCPUs (AMD EPYC).", "phono3py and FourPhonon, phonon Boltzmann transport with three-phonon scattering and randomly sampled four-phonon processes, after a fit of force constants to given forces (22 atoms, 243 three-phonon q-points): 3.8 min on 16 vCPUs (AMD EPYC).", "Together these used 20 vCPU-hours and 16 s of an H100."]}}